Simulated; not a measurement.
{"formula": "AgAlSiO4", "space_group": "I-4", "property": "Seebeck coefficient against doping and temperature", "of": {"carriers": "electrons"}, "method": {"name": "Boltzmann equation at a constant relaxation time, on r²SCAN's bands with spin–orbit coupling", "program": "The DFT code and BoltzTraP2 26.3.1", "known_error": "In our only tests with gaps over 1 eV in r²SCAN, on three oxides and TiCoSb, whose gaps reach 2.2 eV, it fell short of all 14 measured coefficients, typically by a third."}, "notes": ["BoltzTraP2 interpolated the bands from 109 k-points that symmetry leaves distinct, and misses further points near the edges by about 1 meV.", "Each mass is that of one parabolic band with as many electrons and the same conductivity or Seebeck coefficient.", "The values without an axis are for grains of all orientations side by side.", "While one sign of carrier conducts, the coefficient depends on how the relaxation time changes with energy, and not on its length. The second set of values has scattering in proportion to the density of states, which in doped crystals missed measurements by more, nearly always falling short, and sometimes had the wrong sign.", "The highest power factor is sought among the dopings of 10¹⁷ to 10²¹ per cm³ that give the coefficient the carriers' own sign, and leave the Fermi level within 0.5 eV of the gap.", "Doping only moves the Fermi level in the static crystal's bands, which is crude at 10²¹ per cm³. Phonon drag and polarons are left out, and whether the crystal can be so doped or so heated isn't calculated.", "The remaining notes are on the crystal's structure and ground state.", "r²SCAN puts Cu's and Ag's filled d levels too high, so such a compound's gap is typically 0.8 to 1.5 eV too narrow, and can close."], "caution": "Some of these results are doubtful; see the notes after them.", "values": {"net_doping_per_cm3": [1e+18, 1e+19, 1e+20, 1e+21], "seebeck_coefficient_microvolt_per_K": {"300 K": [-395, -205, -64, null], "600 K": [-486, -290, -118, null], "900 K": [-539, -342, -160, null]}, "seebeck_coefficient_with_scattering_by_density_of_states_microvolt_per_K": {"300 K": [-346, -163, -42, null], "600 K": [-437, -244, -83, null], "900 K": [-489, -294, -118, null]}, "seebeck_coefficient_by_axis_microvolt_per_K": {"a": {"300 K": [-395, -205, -64, null], "600 K": [-486, -290, -118, null], "900 K": [-539, -342, -160, null]}, "c": {"300 K": [-395, -205, -65, null], "600 K": [-486, -290, -118, null], "900 K": [-539, -343, -160, null]}}, "conductivity_over_relaxation_time_1e18_per_ohm_m_s": {"300 K": [0.059, 0.59, 5.7, null], "600 K": [0.058, 0.58, 5.6, null], "900 K": [0.057, 0.56, 5.5, null]}, "conductivity_over_relaxation_time_by_axis_1e18_per_ohm_m_s": {"a": {"300 K": [0.06, 0.6, 5.8, null], "600 K": [0.059, 0.59, 5.7, null], "900 K": [0.057, 0.57, 5.6, null]}, "c": {"300 K": [0.058, 0.58, 5.5, null], "600 K": [0.056, 0.56, 5.5, null], "900 K": [0.055, 0.55, 5.4, null]}}, "fermi_level_above_the_conduction_band_bottom_eV": {"300 K": [-0.05, 0.02, 0.16, null], "600 K": [-0.16, -0.04, 0.15, null], "900 K": [-0.29, -0.11, 0.12, null]}, "conductivity_mass_in_electron_masses": {"300 K": [0.47, 0.48, 0.5, null], "600 K": [0.49, 0.49, 0.5, null], "900 K": [0.5, 0.5, 0.51, null]}, "seebeck_mass_in_electron_masses": {"300 K": [0.47, 0.47, 0.47, null], "600 K": [0.47, 0.47, 0.48, null], "900 K": [0.47, 0.48, 0.48, null]}, "highest_power_factor_over_relaxation_time_1e10_W_per_m_K2_s": {"300 K": 2.8, "600 K": 7.9, "900 K": 14}, "doping_at_that_power_factor_per_cm3": {"300 K": 3e+19, "600 K": 8e+19, "900 K": 1e+20}, "seebeck_coefficient_at_that_power_factor_microvolt_per_K": {"300 K": -131, "600 K": -133, "900 K": -134}, "gap_of_these_bands_eV": 2.67}, "structure": {"cell": {"a": 4.991, "c": 7.614}, "sites": [["Ag", "2a", 0, 0, 0], ["Al", "2b", 0, 0, 0.5], ["Si", "2c", 0, 0.5, 0.25], ["O", "8g", 0.1246, 0.2633, 0.3716]], "relaxed_in": "r²SCAN", "starting_structure": "a calculated one from the Alexandria database"}, "ground_state": {"method": "r²SCAN", "program": "dft", "energy_above_hull_meV_per_atom": 30, "magnetic_order": "none"}, "notes_on_the_results": {"notes": ["The bands have a gap of 2.67 eV, against a gap of 2.74 eV without spin–orbit coupling.", "Within 0.3 eV of their bottom, the conduction bands have minima at Γ (one valley).", "A null Seebeck coefficient at one doping is where the Fermi level would lie over 0.5 eV beyond the gap, which wasn't calculated."]}, "run_times": {"this_property": ["r²SCAN+SOC single point with band energies, 2 runs (7 atoms, 5×5×5 k-mesh): 8 s (bands at 67 k-points) and 9 s (bands at 61 k-points) on 16 vCPUs (AMD EPYC).", "r²SCAN+SOC single point with band energies (7 atoms, 5×5×5 k-mesh, bands at 21 k-points): 12 s on 4 vCPUs (AMD EPYC).", "BoltzTraP2, band interpolation and Boltzmann transport (7 atoms, 12 bands, 109 irreducible k-points): 12 s on 4 vCPUs (Intel Xeon).", "BoltzTraP2, band interpolation and search for valleys (7 atoms, 12 bands, 109 irreducible k-points): 3 s on 4 vCPUs (AMD EPYC).", "Together these used 6.3 vCPU-minutes."]}}